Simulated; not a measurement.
{"formula": "Ti7P4", "space_group": "C2/m", "property": "surface energy and work function", "of": {"face": "(2 0 -1)", "terminations": ["Ti, with P at 0.72 Å beneath it as cut", "P, with Ti at 0.09 Å beneath it as cut"]}, "method": {"name": "r²SCAN on a slab", "program": "dft", "known_error": "In our r²SCAN tests on four faces of Fe and Ni, work functions were 0.25 to 1.0 eV too low, and Fe's mean surface energy matched measurement; other magnets' are untested."}, "notes": ["The slab was started in the crystal's magnetic order, and no other was tried at the face.", "The surface stress is rough: in our test on one face of a metal, it went from 0.8 to 1.9 N/m with the mesh and the thickness.", "The cut breaks 30.1 Ti–Ti (2.78 to 3.38 Å) and 21.5 Ti–P (2.41 to 2.82 Å) bonds per nm², for the two new faces together.", "The slab's two sides differ, so its energy and stress are their means, and any pair of numbers is in the order of the terminations.", "The slab is bare and stoichiometric. A learned potential (PET-OMat) chose its cut and starting positions, from which r²SCAN relaxed it, with its middle held. A reconstruction may have been missed, and no other thickness was tried."], "caution": "The crystal's structure or ground state is in some doubt; see the notes after the results.", "structure": {"cell": {"a": 14.6, "b": 3.398, "c": 13.604, "beta": 104.76}, "sites": [["Ti", "2a", 0, 0, 0], ["Ti", "2d", 0, 0.5, 0.5], ["Ti", "4i", 0.0036, 0, 0.6631], ["Ti", "4i", 0.179, 0, 0.5416], ["Ti", "4i", 0.1964, 0, 0.3075], ["Ti", "4i", 0.2054, 0, 0.7941], ["Ti", "4i", 0.3396, 0, 0.0317], ["Ti", "4i", 0.4293, 0, 0.8301], ["P", "4i", 0.0616, 0, 0.8498], ["P", "4i", 0.1782, 0, 0.1097], ["P", "4i", 0.3697, 0, 0.3426], ["P", "4i", 0.3728, 0, 0.6042]], "relaxed_in": "r²SCAN", "starting_structure": "a calculated one from the Materials Project", "slab": {"atoms": 44, "thickness_A": 14.0, "surface_cell": {"a": 3.4, "b": 13.81, "gamma": 82.9}}}, "values": {"mean_surface_energy_J_per_m2": 1.95, "work_function_eV": [3.44, 3.6], "mean_tensile_surface_stress_averaged_over_directions_N_per_m": 0.9, "outer_atoms_move_out_from_slab_middle_A": [{"Ti": -0.13}, {"P": 0.07}]}, "ground_state": {"method": "r²SCAN", "program": "dft", "energy_above_hull_meV_per_atom": 0, "magnetic_order": "ferromagnetic", "kind_of_order_is_decided_in_this_method": false}, "notes_on_the_results": {"notes": ["Another cut of this face gives 1.94 J/m².", "The remaining notes are on the crystal's structure and ground state.", "The magnetic order is undecided, since the lowest states are too close to rank with confidence. DFT often gives a metal weak moments that the real one lacks, so this one's may not be real."]}, "run_times": {"this_property": ["The learned potential PET-OMat, first guess at the structure, which DFT may not use (22 atoms): 14 s on 4 vCPUs (AMD EPYC).", "The learned potential PET-OMat, screening and relaxations of candidate slabs, 5 runs: from 58 s (at most 96 atoms, 1 face) to 5.0 min (at most 96 atoms, 12 faces) on 16 vCPUs (AMD EPYC), summing to 11 min.", "r²SCAN relaxation in a fixed cell, 4 runs (spin-polarised, cell with vacuum): from 91 s (22 atoms, 55 k-points, 4 steps) to 15 min (88 atoms, 22 k-points, 10 steps) on 16 vCPUs (AMD EPYC), summing to 25 min.", "r²SCAN single point, 12 runs (spin-polarised): from 2.1 min (22 atoms, 128 k-points, cell with vacuum) to 8.4 min (44 atoms, 320 k-points) on 16 vCPUs (AMD EPYC), summing to 62 min.", "Together these used 26 vCPU-hours.", "These runs were for 4 cuts of its faces together."]}}